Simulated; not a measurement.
{"formula": "Li3NdTb2Se6", "space_group": "C2/m", "property": "refractive index and optical absorption", "method": {"name": "r²SCAN by independent particles, moved to HSE06's gap, without excitons, local fields, phonons or spin–orbit coupling", "program": "our DFT code", "known_error": "We have no test with 4f electrons held in the core, and in our tests on 54 other crystals with direct gaps over 1.2 eV, it missed the refractive index measured below the gap by 3% on average."}, "notes": ["The 4f electrons of Nd and Tb are held in the core, so every transition from or to them is missing, and the real crystal can absorb light below these onsets.", "The onsets share the error of HSE06's gap. In our tests on six semiconductors with 4f electrons in the core, HSE06's gap was narrower than the measured one, mostly an edge of absorption, by 0.35 eV on average and by up to 0.6.", "Coordinates of k are in the reciprocal axes of the conventional cell.", "The remaining notes are on the crystal's structure and ground state.", "Nd and Tb are calculated as trivalent, with their 4f electrons held in the core, so those moments and levels are left out. Their PAW files are pslibrary's, regenerated with an added f projector that was set by agreement with VASP.", "The gap in r²SCAN is typically 20 to 30% too narrow, by our tests."], "caution": "Some of these results are doubtful; see the notes after them.", "structure": {"cell": {"a": 7.131, "b": 12.354, "c": 6.928, "beta": 110.03}, "sites": [["Li", "2a", 0, 0, 0], ["Li", "4g", 0, 0.3309, 0], ["Nd", "2d", 0, 0.5, 0.5], ["Tb", "4h", 0, 0.1665, 0.5], ["Se", "4i", 0.244, 0, 0.7549], ["Se", "8j", 0.2452, 0.1705, 0.2465]], "relaxed_in": "r²SCAN", "starting_structure": "a calculated one from the Alexandria database"}, "values": {"refractive_index_at_long_wavelengths": 2.48, "electronic_permittivity": 6.16, "refractive_index_at_589_nm": 2.67, "refractive_index_at_589_nm_by_polarisation": {"perpendicular to the ab plane": 2.57, "along a": 2.72, "along b": 2.72}, "birefringence_at_long_wavelengths": 0.111, "birefringence_at_589_nm": 0.15, "abbe_number": null, "onset_of_direct_absorption_at_1_per_μm_eV": 3.31, "onset_above_band_gap_eV": 1.07, "onset_of_direct_absorption_at_10_per_μm_eV": 3.38, "direct_absorption_at_589_nm_per_μm": 0, "efficiency_of_an_ideal_solar_cell_0.5_μm_thick_by_direct_absorption_percent": 1.6}, "ground_state": {"method": "r²SCAN", "program": "our DFT code", "energy_above_hull_meV_per_atom": 2, "magnetic_order_without_4f_moments": "none"}, "notes_on_the_results": {"notes": ["Every transition is moved up by 0.44 eV, which makes the least direct gap 2.81 eV, as in HSE06. The band gap in HSE06 is 2.24 eV, and without phonons nothing is absorbed between the two.", "The transition across r²SCAN's least direct gap, at the zone-boundary point k = (0.5, 0.5, −0.5), is forbidden or nearly so: its Kane energy 2|p|²/m is under 0.01 eV. The first transition at that point whose mean Kane energy is 1 eV or more lies 0.54 eV higher.", "Direct absorption that is under 1 per μm, but can still matter in a thick piece, begins at the least direct gap of 2.81 eV.", "The polarisations' onsets lie close together: their spread, from where one reaches 1 per μm to where all do, is 0.02 eV.", "Up to 10 eV, the mean ε₂, smoothed by 0.1 eV, has peaks of 11 at 3.9 eV and 11 at 6.3 eV.", "The mean index rises by 0.1708 from 656 to 486 nm, for an Abbe number of 9.8, which doesn't count, since with phonons the crystal would absorb some of that light across its indirect gap.", "Sunlight (AM1.5G) offers 10.0 mA/cm² above the band gap of 2.24 eV, of which a film 500 nm thick on a mirror, with no reflection at its front, absorbs 0.9 by direct transitions. With only the radiative loss of a perfect absorber with that gap, a film's efficiency would be 1.6%. With so indirect a gap a real film also absorbs with a phonon's help, as silicon does, and could be far more efficient."]}, "run_times": {"this_property": ["Our DFT code, HSE06 single point with band energies (12 atoms, 36 k-points, bands at 3 k-points): 2.8 min on 16 vCPUs (Intel Xeon).", "Our DFT code, r²SCAN single point with independent-particle optics (12 atoms, 4×4×4 k-mesh, 138 bands, k·p interpolation between the k-points): 3.6 min on 4 vCPUs (Intel Xeon).", "Our DFT code, r²SCAN single point with independent-particle optics (12 atoms, 4×4×4 k-mesh, 1 k-point for the optics, 36 empty bands): 46 s on 4 vCPUs (Intel Xeon).", "Together these used 63 vCPU-minutes."]}}